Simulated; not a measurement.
{"film": "amorphous Ga–Zn oxide (Ga:Zn = 1:2)", "defect": "one H in an oxygen vacancy", "method": "Plane-wave PAW DFT in VASP 6.6.1, with the potentials In_d, Ga_d_GW, Zn, O and H, at 450 eV, in a periodic amorphous cell of about 72 metal atoms, made self-consistent at the one k-point (¼, ¼, ¼). Each run begins with a rough one in PBEsol, which in a charged cell gives a BRMIX warning, as it starts from neutral atoms. Every run is a single point at a structure that r²SCAN relaxed in our DFT code, in a cell that a learned potential had quenched. A defect's structure is a minimum from a search about one site. It needn't be the lowest there, nor its charge the stable one. The cell has one defect for about 100 O, and a uniform background cancels any charge. Its O are matched to the perfect film's by the least movement, which also names any vacant site, and a distance from the defect is from the nearest of that site and its H. r²SCAN and LAK are meta-GGAs, and HSE06 is a screened hybrid. A quadrupole coupling, as NMR sees it, is C_Q = eQV_zz/h, where V_zz is the largest principal value in size of the electric field gradient at the nucleus, with the atoms at rest and no spin. η is that tensor's asymmetry, from 0 to 1, and near 1 the sign of C_Q means little. Q is 2.85783 for ²H, −25.58 for ¹⁷O, 772 for ¹¹⁵In, 107 for ⁷¹Ga and 122 for ⁶⁷Zn, in mb (Pyykkö, Mol. Phys. 116, 1328, 2018), the last good to 8%. The cores are frozen, so their polarisation is left out. The atoms described are any H, any hydroxyl's O, the nearest metal to any H on metal and, where electrons are trapped, the nearby metal or pair of metals whose spheres gain most s electrons in r²SCAN. Beside an H, those must also match the metals that hold the electrons in our DFT code. If that leaves no O or no metal, the most changed one is added, which is that within 4 Å whose 1s level the defect moves most, up or down. In, Ga and Zn count as bonded to O within 2.65, 2.35 and 2.5 Å, and to H within 2.45, 2.2 and 2.25, and H to O within 1.3.", "film's_making": "The film is modelled by 7 cubic, periodic and stoichiometric cells of 156 atoms, with no surface and no hydrogen of their own. A learned potential cooled each from a melt, at 30 K/ps from 1,900 to 700 K, at no pressure. Most compositions were cooled more slowly, but those like this one then tend to crystallise. 1 more of this film's cells was dropped for beginning to crystallise. r²SCAN relaxed the cells to zero pressure, though a cube keeps a shear stress of about 1 GPa, and aged them: it put a vacancy (neutral, and +2) or a proton at each O, or a hydride beside each metal atom, relaxed, undid that and relaxed again, and kept any form that was over 0.04 eV lower with no O–O or metal–metal bond. A wider search can still find lower ones. A sputtered or ALD film isn't made so, and its structure may differ.", "known_errors": "Against PySCF's r²SCAN with all electrons in 11 small molecules, the gradients at In, Ga and Zn were on average 10 to 12% too small with the usual potentials, and 2 to 4% with semicore ones, which free the next s and p shells. With either they were about 4% too small at O, and 3% too large at H. In four cells of amorphous InGaZnO₄, semicore potentials raised In's by 10%, Ga's by 9% and Zn's by 4%. No value here is corrected for that. In five defects' cells with the usual potentials, a cutoff of 600 eV or four k-points moved an element's in r²SCAN by under 1% on average. No larger cell was tried, and no second code has repeated a film.", "lab_check": "Against seven measured couplings of Zn, Ga and O in crystalline oxides and hydroxides, r²SCAN's median miss was 20%, which misses our bar of 15%, LAK's 20% and HSE06's 18%. r²SCAN's were 20 to 26% too small at three Ga, 43% at the one Zn, and up to 17% too large at three O. With semicore potentials, which we tried afterwards, its median miss was 18%. We found none at In or H, or in a film.", "series": "Quadrupole couplings: single H atoms in oxygen vacancies in amorphous Ga–Zn oxide (Ga:Zn = 1:2)", "cell": {"name": "cell 7, site 122", "atoms_with_no_defect": "Ga24 Zn48 O84", "side_Å": 12.62, "film's_density_g/cm³": 5.14}, "charge": "−1", "hydrogen_is": "H on metal", "metals_about_the_vacant_site_in_the_perfect_film": "Ga3", "atoms_within_4_Å_of_the_defect_or_described_below,_by_their_numbers_in_this_cell,_xyz_in_Å": "the vacant site: -1.71 -0.94 0.42; H 155: 0.00 0.00 0.00; Ga 11: -1.66 -0.96 1.90; Ga 18: -0.58 -0.73 -1.23; O 141: -2.44 -1.19 -1.26; Ga 20: -3.24 0.10 0.20; Zn 43: -3.04 -2.87 -0.47; O 109: -0.27 -2.15 2.14; Zn 59: -1.03 2.34 0.83; O 98: -1.13 1.08 2.29; O 150: 0.49 -2.21 -1.67; O 87: -2.39 1.70 -0.31; O 147: -0.30 0.07 -2.86; O 140: 0.42 3.02 -0.35; O 94: -2.49 -0.85 3.60; O 111: 1.78 1.71 2.16; Zn 47: 2.99 0.38 1.39; O 110: -4.34 0.65 1.71; O 78: -4.45 -2.92 0.93; O 82: -1.96 -4.37 0.93; O 90: 3.44 0.33 -0.50; O 129: -4.62 0.40 -1.17; Zn 54: -3.02 0.91 3.20; Zn 24: -0.21 -4.02 1.72; Ga 21: 0.35 1.51 3.33; Zn 68: -3.68 -0.42 -2.65; Ga 15: 0.72 3.03 -2.14; O 128: 2.76 -1.34 2.30; Zn 32: 0.91 -1.32 -3.51; Zn 66: 1.10 -1.57 3.36; Zn 52: 2.08 3.21 1.02; Ga 13: 1.55 -3.50 -1.05", "about_this_form": ["In r²SCAN this form's highest filled level lies over the conduction edge or within 0.3 eV of it, so in a larger cell the band may take its electrons.", "The perfect film here is a lower form of the cell, to which the search for this defect led.", "Its H is bonded as at charge +1, and metals nearby trap the two further electrons. Except in Ga-rich films with no In, such forms nearly always lie over their site's form at +1 in HSE06, even with the Fermi level at the conduction edge."], "nuclei": [{"nucleus": "²H of atom 155", "is": "an H on metal", "neighbours_(and_how_many_O_each_metal_has)": "Ga at 1.54 Å (3 O); nearest O at 2.77 and 2.82 Å", "C_Q_MHz": {"r²SCAN": 0.078, "LAK": 0.082, "HSE06": 0.079}, "η": {"r²SCAN": 0.01, "LAK": 0.02, "HSE06": 0.01}}, {"nucleus": "¹⁷O of atom 98", "is": "the most changed O within 4 Å", "neighbours_(and_how_many_O_each_metal_has)": "Ga at 1.86 Å (4 O), Zn at 1.93 Å (4 O), Zn at 2.10 Å (4 O), Ga at 2.14 Å (3 O)", "from_the_defect_Å": 2.77, "in_the_perfect_film": "Ga at 1.88 Å (4 O), Ga at 1.96 Å (4 O), Zn at 1.97 Å (4 O), Zn at 2.16 Å (4 O)", "moved_from_there_Å": 0.16, "in_the_perfect_film_in_r²SCAN": {"C_Q_MHz": 2.62, "η": 0.64}, "C_Q_MHz": {"r²SCAN": -2.43, "LAK": -2.31, "HSE06": -2.53}, "η": {"r²SCAN": 0.55, "LAK": 0.53, "HSE06": 0.56}}, {"nucleus": "⁷¹Ga of atom 18", "is": "the nearest metal to an H on metal", "neighbours": "O at 1.84, 1.88 and 1.91 Å; H at 1.54 Å; nearest metal Zn at 2.79 Å", "from_the_defect_Å": 1.54, "in_the_perfect_film": "O at 1.83, 1.86, 1.87 and 1.93 Å; nearest metal Ga at 2.82 Å", "moved_from_there_Å": 0.73, "in_the_perfect_film_in_r²SCAN": {"C_Q_MHz": 31.7, "η": 0.51}, "C_Q_MHz": {"r²SCAN": -28.5, "LAK": -28.1, "HSE06": -29.0}, "η": {"r²SCAN": 0.19, "LAK": 0.19, "HSE06": 0.2}}, {"nucleus": "⁷¹Ga of atom 11", "is": "a metal with a share of the trapped electrons", "neighbours": "O at 1.84, 1.88 and 2.14 Å; nearest metal Ga at 2.56 Å", "from_the_defect_Å": 1.49, "in_the_perfect_film": "O at 1.80, 1.83, 1.83 and 1.96 Å; nearest metal Zn at 2.73 Å", "moved_from_there_Å": 0.56, "s_electrons_gained_in_r²SCAN": 0.14, "in_the_perfect_film_in_r²SCAN": {"C_Q_MHz": 27.2, "η": 0.3}, "C_Q_MHz": {"r²SCAN": 36.9, "LAK": 37.7, "HSE06": 38.5}, "η": {"r²SCAN": 0.56, "LAK": 0.61, "HSE06": 0.6}}, {"nucleus": "⁷¹Ga of atom 20", "is": "a metal with a share of the trapped electrons", "neighbours": "O at 1.88, 1.94, 1.96 and 2.11 Å; nearest metal Ga at 2.56 Å", "from_the_defect_Å": 1.87, "in_the_perfect_film": "O at 1.85, 1.87, 1.96, 1.99 and 2.10 Å; nearest metal Ga at 2.82 Å", "moved_from_there_Å": 0.3, "s_electrons_gained_in_r²SCAN": 0.07, "in_the_perfect_film_in_r²SCAN": {"C_Q_MHz": -7.0, "η": 0.92}, "C_Q_MHz": {"r²SCAN": -13.8, "LAK": -15.1, "HSE06": -14.7}, "η": {"r²SCAN": 0.88, "LAK": 0.81, "HSE06": 0.84}}], "other_atoms_within_4_Å": {"columns": "the atom (and its neighbours), its distance from the defect in Å, C_Q in MHz in the perfect film in r²SCAN, the same here in r²SCAN, LAK and HSE06, and η here in r²SCAN", "rows": ["O 141 (Ga2Zn2) 1.85 1.99 2.67 2.57 2.91 0.88", "Zn 43 (4 O, was 3 O) 2.51 51.6 35.9 36.7 36.3 0.11", "O 109 (GaZn2) 2.55 5.03 4.97 4.57 5.13 0.56", "Zn 59 (4 O) 2.68 30.9 31.1 31.6 31.5 0.06", "O 150 (Ga2Zn) 2.82 -5.75 5.31 4.89 5.48 0.95", "O 87 (GaZn2) 2.82 4.06 4.16 3.83 4.30 0.37", "O 147 (GaZn2) 2.88 -4.37 3.90 3.55 4.12 0.81", "O 140 (GaZn3) 3.07 -3.60 -3.82 -3.63 -3.96 0.20", "O 94 (GaZn2) 3.27 4.97 4.61 4.31 4.79 0.23", "O 111 (GaZn2) 3.28 5.61 5.60 5.20 5.76 0.75", "Zn 47 (4 O) 3.32 17.5 17.3 17.8 18.0 0.42", "O 110 (GaZn3) 3.34 3.62 3.10 2.88 3.12 0.83", "O 78 (GaZn2) 3.42 5.46 5.31 5.00 5.46 0.79", "O 82 (GaZn3, was GaZn2) 3.48 4.39 2.58 2.35 2.73 0.84", "O 90 (GaZn2) 3.50 5.76 5.78 5.37 5.96 0.27", "O 129 (GaZn2, was GaZn3) 3.58 3.01 4.05 3.84 4.09 0.77", "Zn 54 (4 O) 3.59 27.6 24.3 24.7 24.8 0.91", "Zn 24 (4 O) 3.67 17.5 18.7 19.0 19.1 0.32", "Ga 21 (4 O) 3.67 13.6 -8.2 -8.1 -8.3 0.90", "Zn 68 (4 O) 3.68 -34.8 -30.0 -30.0 -31.1 0.67", "Ga 15 (4 O) 3.78 -18.2 -18.7 -18.9 -19.8 0.88", "O 128 (Zn4) 3.83 1.16 -0.70 -0.70 -0.72 0.17", "Zn 32 (5 O) 3.86 15.7 11.5 11.8 11.8 0.68", "Zn 66 (4 O) 3.87 13.0 -12.9 -13.0 -13.5 0.79", "Zn 52 (4 O) 3.96 -21.8 -24.0 -24.4 -25.0 0.67", "Ga 13 (4 O) 3.97 24.2 23.7 23.7 24.8 0.59"]}, "run_times": ["r²SCAN ground state, with core levels and field gradients, in VASP, 2 runs (156 atoms): 475 to 617 s each on 16 vCPUs (AMD EPYC).", "LAK ground state, with core levels and field gradients, in VASP (156 atoms): 487 s on 16 vCPUs (Intel Xeon).", "HSE06 ground state, with core levels and field gradients, in VASP (156 atoms): 2,846 s on 16 vCPUs (AMD EPYC)."]}